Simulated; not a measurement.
{"series": "Ions by the loss of Br from ZrBr3X, in the gas", "what_changes": "the ligand X", "about": "These values are gathered from the members' own records, and the series may have further members that aren't given here. A pair of members is compared in the methods that have both. The methods disagree on it if two put it in opposite orders, each by more than any stated margin, and it's otherwise too close to tell if one is within that margin. Signs are counted likewise. A percentage is null where the mean size is within the margin. Agreement between methods doesn't show that they're right.", "quantities": [{"quantity": "the threshold at 0 K of dissociative attachment, with the electron on what is lost, in eV", "methods_and_checks": ["A threshold is the least energy that an electron has to bring for the parts at rest, with no barrier or resonance calculated, and a negative one means that the step gives out energy. Single points in PySCF, in a triple-zeta basis with diffuse functions (quadruple zeta for CCSD(T)), on ωB97X-D3(BJ) structures, with a shared spin–orbit shift and, unless the value is vertical, zero-point energy. A member may never have been made. Each ion has the lowest form that any start reached. Other isomers weren't searched for, and may lie lower. Thresholds of attachment aren't checked against measurements."], "members": [{"member": "e⁻ + ZrCpBr3 → ZrCpBr2 + Br⁻ (X = Cp)", "ωB97M-V": 0.69, "PBE0-D3(BJ)": 0.76, "r²SCAN-D4": 0.75, "B2GP-PLYP-D3(BJ)": 0.94}, {"member": "e⁻ + ZrClBr3 → ZrClBr2 + Br⁻ (X = Cl)", "ωB97M-V": 0.84, "PBE0-D3(BJ)": 0.94, "r²SCAN-D4": 0.96, "B2GP-PLYP-D3(BJ)": 1.09, "CCSD(T)": 0.93}, {"member": "e⁻ + ZrBr4 → ZrBr3 + Br⁻ (X = Br)", "ωB97M-V": 0.83, "PBE0-D3(BJ)": 0.93, "r²SCAN-D4": 0.95, "B2GP-PLYP-D3(BJ)": 1.09, "CCSD(T)": 0.93}], "agreement": {"margin": 0.05, "all methods": {"on_each_member's_sign": {"agree": 3, "disagree": 0}, "on_each_pair's_order": {"agree": 2, "disagree": 0, "too_close_to_tell": 1}}, "PBE0-D3(BJ) against ωB97M-V": {"on_each_member's_sign": {"agree": 3, "disagree": 0}, "on_each_pair's_order": {"agree": 2, "disagree": 0, "too_close_to_tell": 1}, "mean_difference": 0.09, "mean_absolute_difference_as_percent_of_the_mean_size": 11.4, "mean_absolute_difference_in_changes_between_members_as_percent_of_their_mean_size": 20.0}, "r²SCAN-D4 against ωB97M-V": {"on_each_member's_sign": {"agree": 3, "disagree": 0}, "on_each_pair's_order": {"agree": 2, "disagree": 0, "too_close_to_tell": 1}, "mean_difference": 0.1, "mean_absolute_difference_as_percent_of_the_mean_size": 12.7, "mean_absolute_difference_in_changes_between_members_as_percent_of_their_mean_size": 40.0}, "B2GP-PLYP-D3(BJ) against ωB97M-V": {"on_each_member's_sign": {"agree": 3, "disagree": 0}, "on_each_pair's_order": {"agree": 2, "disagree": 0, "too_close_to_tell": 1}, "mean_difference": 0.253, "mean_absolute_difference_as_percent_of_the_mean_size": 32.2, "mean_absolute_difference_in_changes_between_members_as_percent_of_their_mean_size": 6.7}, "CCSD(T) against ωB97M-V": {"on_each_member's_sign": {"agree": 2, "disagree": 0}, "on_each_pair's_order": {"agree": 0, "disagree": 0, "too_close_to_tell": 1}, "mean_difference": 0.095, "mean_absolute_difference_as_percent_of_the_mean_size": 11.4, "mean_absolute_difference_in_changes_between_members_as_percent_of_their_mean_size": null}}}, {"quantity": "the threshold at 0 K of dissociative ionisation, in eV", "methods_and_checks": ["A threshold is the least energy that an electron has to bring for the parts at rest, with no barrier or resonance calculated, and a negative one means that the step gives out energy. Single points in PySCF, in a triple-zeta basis with diffuse functions (quadruple zeta for CCSD(T)), on ωB97X-D3(BJ) structures, with a shared spin–orbit shift and, unless the value is vertical, zero-point energy. A member may never have been made. Each ion has the lowest form that any start reached. Other isomers weren't searched for, and may lie lower. The check that follows covers only the members that are marked as within it. On 16 measured thresholds of dissociative ionisation (of halomethanes, three hydrides and three carbonyls), ωB97M-V is off by a mean of 0.25 eV (2.1%), which passes the limit of 3% that was set beforehand, as do its trends."], "members": [{"member": "e⁻ + ZrCpBr3 → ZrCpBr2⁺ + Br + 2 e⁻ (X = Cp)", "ωB97M-V": 10.81, "PBE0-D3(BJ)": 10.84, "r²SCAN-D4": 10.92, "B2GP-PLYP-D3(BJ)": 10.96}, {"member": "e⁻ + ZrClBr3 → ZrClBr2⁺ + Br + 2 e⁻ (X = Cl)", "ωB97M-V": 11.86, "PBE0-D3(BJ)": 11.88, "r²SCAN-D4": 11.93, "B2GP-PLYP-D3(BJ)": 11.99, "CCSD(T)": 11.95}, {"member": "e⁻ + ZrBr4 → ZrBr3⁺ + Br + 2 e⁻ (X = Br)", "ωB97M-V": 11.81, "PBE0-D3(BJ)": 11.82, "r²SCAN-D4": 11.87, "B2GP-PLYP-D3(BJ)": 11.92, "CCSD(T)": 11.89}], "agreement": {"margin": 0.05, "all methods": {"on_each_member's_sign": {"agree": 3, "disagree": 0}, "on_each_pair's_order": {"agree": 2, "disagree": 0, "too_close_to_tell": 1}}, "PBE0-D3(BJ) against ωB97M-V": {"on_each_member's_sign": {"agree": 3, "disagree": 0}, "on_each_pair's_order": {"agree": 2, "disagree": 0, "too_close_to_tell": 1}, "mean_difference": 0.02, "mean_absolute_difference_as_percent_of_the_mean_size": 0.2, "mean_absolute_difference_in_changes_between_members_as_percent_of_their_mean_size": 1.9}, "r²SCAN-D4 against ωB97M-V": {"on_each_member's_sign": {"agree": 3, "disagree": 0}, "on_each_pair's_order": {"agree": 2, "disagree": 0, "too_close_to_tell": 1}, "mean_difference": 0.08, "mean_absolute_difference_as_percent_of_the_mean_size": 0.7, "mean_absolute_difference_in_changes_between_members_as_percent_of_their_mean_size": 4.8}, "B2GP-PLYP-D3(BJ) against ωB97M-V": {"on_each_member's_sign": {"agree": 3, "disagree": 0}, "on_each_pair's_order": {"agree": 2, "disagree": 0, "too_close_to_tell": 1}, "mean_difference": 0.13, "mean_absolute_difference_as_percent_of_the_mean_size": 1.1, "mean_absolute_difference_in_changes_between_members_as_percent_of_their_mean_size": 3.8}, "CCSD(T) against ωB97M-V": {"on_each_member's_sign": {"agree": 2, "disagree": 0}, "on_each_pair's_order": {"agree": 0, "disagree": 0, "too_close_to_tell": 1}, "mean_difference": 0.085, "mean_absolute_difference_as_percent_of_the_mean_size": 0.7, "mean_absolute_difference_in_changes_between_members_as_percent_of_their_mean_size": null}}}, {"quantity": "the threshold at 0 K of dissociative attachment, with the electron on what remains, in eV", "methods_and_checks": ["A threshold is the least energy that an electron has to bring for the parts at rest, with no barrier or resonance calculated, and a negative one means that the step gives out energy. Single points in PySCF, in a triple-zeta basis with diffuse functions (quadruple zeta for CCSD(T)), on ωB97X-D3(BJ) structures, with a shared spin–orbit shift and, unless the value is vertical, zero-point energy. A member may never have been made. Each ion has the lowest form that any start reached. Other isomers weren't searched for, and may lie lower. Thresholds of attachment aren't checked against measurements."], "members": [{"member": "e⁻ + ZrCpBr3 → ZrCpBr2⁻ + Br (X = Cp)", "note": "The singlet of ZrCpBr2⁻ lies too close to its triplet to be sure of its spin.", "ωB97M-V": 2.8, "PBE0-D3(BJ)": 2.88, "r²SCAN-D4": 2.93, "B2GP-PLYP-D3(BJ)": 3.16}, {"member": "e⁻ + ZrClBr3 → ZrClBr2⁻ + Br (X = Cl)", "note": "The singlet of ZrClBr2⁻ lies too close to its triplet to be sure of its spin.", "ωB97M-V": 2.57, "PBE0-D3(BJ)": 2.72, "r²SCAN-D4": 2.85, "B2GP-PLYP-D3(BJ)": 2.94, "CCSD(T)": 2.76}, {"member": "e⁻ + ZrBr4 → ZrBr3⁻ + Br (X = Br)", "note": "The singlet of ZrBr3⁻ lies too close to its triplet to be sure of its spin.", "ωB97M-V": 2.51, "PBE0-D3(BJ)": 2.68, "r²SCAN-D4": 2.8, "B2GP-PLYP-D3(BJ)": 2.92, "CCSD(T)": 2.71}], "agreement": {"margin": 0.05, "all methods": {"on_each_member's_sign": {"agree": 3, "disagree": 0}, "on_each_pair's_order": {"agree": 2, "disagree": 0, "too_close_to_tell": 1}}, "PBE0-D3(BJ) against ωB97M-V": {"on_each_member's_sign": {"agree": 3, "disagree": 0}, "on_each_pair's_order": {"agree": 2, "disagree": 0, "too_close_to_tell": 1}, "mean_difference": 0.133, "mean_absolute_difference_as_percent_of_the_mean_size": 5.1, "mean_absolute_difference_in_changes_between_members_as_percent_of_their_mean_size": 31.0}, "r²SCAN-D4 against ωB97M-V": {"on_each_member's_sign": {"agree": 3, "disagree": 0}, "on_each_pair's_order": {"agree": 2, "disagree": 0, "too_close_to_tell": 1}, "mean_difference": 0.233, "mean_absolute_difference_as_percent_of_the_mean_size": 8.9, "mean_absolute_difference_in_changes_between_members_as_percent_of_their_mean_size": 55.2}, "B2GP-PLYP-D3(BJ) against ωB97M-V": {"on_each_member's_sign": {"agree": 3, "disagree": 0}, "on_each_pair's_order": {"agree": 2, "disagree": 0, "too_close_to_tell": 1}, "mean_difference": 0.38, "mean_absolute_difference_as_percent_of_the_mean_size": 14.5, "mean_absolute_difference_in_changes_between_members_as_percent_of_their_mean_size": 17.2}, "CCSD(T) against ωB97M-V": {"on_each_member's_sign": {"agree": 2, "disagree": 0}, "on_each_pair's_order": {"agree": 0, "disagree": 0, "too_close_to_tell": 1}, "mean_difference": 0.195, "mean_absolute_difference_as_percent_of_the_mean_size": 7.7, "mean_absolute_difference_in_changes_between_members_as_percent_of_their_mean_size": 16.7}}}]}